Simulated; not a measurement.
{"formula": "C19H11Br2NO", "space_group": "P-1", "property": "relaxed structure and formation energy", "method": {"name": "r²SCAN+rVV10", "program": "dft", "known_error": "On molecular and organic crystals with hydrogen in our tests, none with a Hubbard U, it put 14 formation energies 0.1 eV per atom below their measured enthalpies, and made volumes 5% too small, on average. Its competing phases and elements may have used any of our builds. Put on one zero, their energies agreed within 0.13 meV per atom in nine of ten, but about one magnetic run in fifty ended in another state."}, "notes": ["The hull is built from a list of measured and predicted phases of these elements, in the same method. Most of those were relaxed by a learned potential and then loosely by DFT, which in a few left the potential's cell as it was.", "The formation energy leaves out zero-point energy, which matters with so much hydrogen.", "The cohesive energy is relative to free atoms, and not to free molecules.", "An organic compound can lie far above the hull and still keep, since its bonds change only over high barriers.", "The groups are judged by their atoms' distances, and leave out bonds to metals.", "A label such as C1 counts that element's sites, in the structure's order.", "The formation energy is relative to graphite, H₂ molecules, O₂ molecules, N₂ molecules and solid Br₂.", "Our list of phases has no other structure of this formula, so none was compared.", "In a crystal of molecules, the gap in r²SCAN+rVV10 was typically 35 to 45% narrower than by G₀W₀ in our tests."], "values": {"formation_energy_eV_per_atom": -0.013, "energy_above_hull_meV_per_atom": 252, "cohesive_energy_eV_per_atom": 5.39, "band_gap_eV": 2.74, "gap_is_direct": false, "least_direct_gap_eV": 2.75, "density_g_per_cm3": 1.9, "volume_Å3_per_atom": 11.04, "magnetic_order": "none", "covalent_groups_of_non_metals_per_formula_unit": {"C19H11Br2NO": 1}, "dimensions_of_bonding": 0, "is_polar": false, "nearest_neighbours_Å": {"C–H": 1.08, "C–O": 1.22, "C–C": 1.38, "C–N": 1.4, "C–Br": 1.9}, "neighbours": {"C1, C2, C3, C5, C6, C7, C11, C15, C16, C17 and C19": "1 H at 1.08 Å and 2 C at 1.38 to 1.40 Å (C–C–C 117 to 120°)", "C4 and C13": "2 C at 1.38 to 1.40 Å (122 to 123° apart) and 1 Br at 1.90 Å", "C8, C9 and C10": "3 C at 1.39 to 1.48 Å", "C12 and C14": "2 C at 1.39 to 1.41 Å and 1 N at 1.41 Å", "C18": "1 O at 1.22 Å, 1 N at 1.40 Å and 1 C at 1.48 Å", "H1, H2, H3, H4, H5, H6, H7, H8, H9, H10 and H11": "1 C at 1.08 Å", "O": "1 C at 1.22 Å", "N": "3 C (1 at 1.40 and 2 at 1.41 Å)", "Br1 and Br2": "1 C at 1.90 Å"}, "lowest_mixture_of_other_formulas": [{"formula": "C", "share_of_atoms": 0.529}, {"formula": "NH4Br", "space_group": "P-43m", "share_of_atoms": 0.176, "formation_energy_eV_per_atom": -0.6, "structure_is_from": "the Materials Project"}, {"formula": "CH4", "space_group": "I-43m", "share_of_atoms": 0.147, "formation_energy_eV_per_atom": -0.258, "structure_is_from": "the Materials Project"}, {"formula": "(H3O)Br", "space_group": "R3m", "share_of_atoms": 0.147, "formation_energy_eV_per_atom": -0.827, "structure_is_from": "the Materials Project"}], "energy_above_that_mixture_meV_per_atom": 252}, "structure": {"cell": {"a": 7.155, "b": 11.103, "c": 11.31, "alpha": 61.5, "beta": 78.64, "gamma": 72.29}, "sites": [["C", "2i", 0.016, 0.2707, 0.1001], ["C", "2i", 0.0799, 0.3475, 0.9679], ["C", "2i", 0.1314, 0.23, 0.2049], ["C", "2i", 0.2194, 0.7505, 0.2931], ["C", "2i", 0.2232, 0.61, 0.3386], ["C", "2i", 0.235, 0.8044, 0.3787], ["C", "2i", 0.2482, 0.2701, 0.5214], ["C", "2i", 0.244, 0.5215, 0.4757], ["C", "2i", 0.2549, 0.3732, 0.5559], ["C", "2i", 0.2585, 0.3855, 0.9402], ["C", "2i", 0.2575, 0.716, 0.5151], ["C", "2i", 0.2624, 0.5745, 0.5624], ["C", "2i", 0.2721, 0.1334, 0.6229], ["C", "2i", 0.2795, 0.3393, 0.6899], ["C", "2i", 0.3085, 0.0969, 0.754], ["C", "2i", 0.3099, 0.2672, 0.1778], ["C", "2i", 0.3118, 0.2001, 0.7892], ["C", "2i", 0.3226, 0.479, 0.8021], ["C", "2i", 0.3723, 0.3465, 0.0458], ["H", "2i", -0.0097, 0.3797, 0.886], ["H", "2i", 0.082, 0.169, 0.3083], ["H", "2i", 0.1239, 0.7569, 0.8781], ["H", "2i", 0.2144, 0.5692, 0.2705], ["H", "2i", 0.2241, 0.2965, 0.4194], ["H", "2i", 0.2332, 0.9149, 0.3381], ["H", "2i", 0.277, 0.7543, 0.5822], ["H", "2i", 0.3335, -0.0126, 0.8289], ["H", "2i", 0.34, 0.1699, 0.8913], ["H", "2i", 0.4012, 0.2349, 0.2588], ["H", "2i", 0.5089, 0.3784, 0.0239], ["O", "2i", 0.4026, 0.5708, 0.7802], ["N", "2i", 0.2796, 0.4643, 0.6945], ["Br", "2i", 0.1947, 0.8753, 0.1065], ["Br", "2i", 0.2498, 0.9898, 0.5843]], "relaxed_in": "r²SCAN+rVV10", "before_relaxation": {"source": "a measured one from the Crystallography Open Database", "space_group": "P-1", "cell": {"a": 7.398, "b": 11.223, "c": 11.431, "alpha": 61.38, "beta": 80.04, "gamma": 72.64}, "sites": [["C", "2i", 0.0228, 0.2751, 0.0934], ["C", "2i", 0.0857, 0.3508, 0.9639], ["C", "2i", 0.1327, 0.2305, 0.1985], ["C", "2i", 0.2209, 0.7445, 0.2982], ["C", "2i", 0.2226, 0.6071, 0.3436], ["C", "2i", 0.2407, 0.798, 0.3823], ["C", "2i", 0.2452, 0.27, 0.5262], ["C", "2i", 0.2452, 0.5189, 0.4804], ["C", "2i", 0.2547, 0.3713, 0.5601], ["C", "2i", 0.2585, 0.3834, 0.94], ["C", "2i", 0.2655, 0.7106, 0.5159], ["C", "2i", 0.267, 0.571, 0.5649], ["C", "2i", 0.2677, 0.1352, 0.627], ["C", "2i", 0.2803, 0.3382, 0.6923], ["C", "2i", 0.3053, 0.0997, 0.7568], ["C", "2i", 0.3073, 0.2627, 0.1757], ["C", "2i", 0.3119, 0.1999, 0.7912], ["C", "2i", 0.3233, 0.4759, 0.8042], ["C", "2i", 0.3686, 0.3415, 0.0472], ["H", "2i", 0.0112, 0.3798, 0.8928], ["H", "2i", 0.0908, 0.1787, 0.2851], ["H", "2i", 0.0945, 0.7455, 0.891], ["H", "2i", 0.2093, 0.5736, 0.2861], ["H", "2i", 0.2246, 0.2923, 0.4393], ["H", "2i", 0.2371, 0.8924, 0.3477], ["H", "2i", 0.281, 0.7444, 0.5725], ["H", "2i", 0.3262, 0.0065, 0.8212], ["H", "2i", 0.3367, 0.1762, 0.8778], ["H", "2i", 0.3827, 0.2311, 0.247], ["H", "2i", 0.4826, 0.3666, 0.0322], ["O", "2i", 0.3995, 0.5659, 0.7842], ["N", "2i", 0.2847, 0.4615, 0.6964], ["Br", "2i", 0.1939, 0.869, 0.113], ["Br", "2i", 0.2487, 0.9926, 0.5884]]}}, "measured": ["Measured at 294 K: a = 7.398 Å, b = 11.223 Å, c = 11.431 Å, α = 61.38°, β = 80.04° and γ = 72.64° (Duan et al., Acta Crystallographica E, 2006; COD 2208458). The relaxed volume is 5.5% smaller. In the measured cell, the relaxed fractional coordinates put every atom but H within 0.09 Å of its measured place, and every H within 0.27 Å. A measured place of H is often rough, above all where it was found with X-rays, which hardly see H and put it too near the atom that it is bonded to."], "notes_on_the_results": {"notes": ["DFT reaches this structure both by itself and after a learned potential has taken the relaxation's first steps. No distortion of lower symmetry was looked for, except any that an order of spins or orbitals brings, so the crystal may be unstable against one.", "Its volume ends 6% smaller than in the measured structure from which it began. The calculation leaves out thermal and zero-point expansion.", "The strongest bonds, judged by their lengths, form separate C₁₉H₁₁ONBr₂ groups, and the shortest contact between those is H–H at 2.26 Å. Between atoms other than H it is C–O at 3.30 Å.", "No moments survive from a start with parallel spins.", "The band gap is indirect, from the zone-boundary point k = (0.5, 0.5, 0) to the zone-boundary point k = (0.5, 0, 0). The least direct gap lies at the zone-boundary point k = (0.5, 0.5, 0). Here k is in the reciprocal axes of the conventional cell."]}, "run_times": {"relaxation_and_ground_state": ["The learned potential PET-MAD, first guess at the structure, which DFT may not use (68 atoms): 44 s on 4 vCPUs (AMD EPYC).", "r²SCAN+rVV10 single point, 2 runs (68 atoms, 12 k-points, spin-polarised): 14 to 20 s each on 16 vCPUs (AMD EPYC).", "r²SCAN+rVV10 relaxation, 4 runs (68 atoms): from 13 s (12 k-points, 2 steps) to 43 s (12 k-points, 13 steps) on 16 vCPUs (AMD EPYC), summing to 1.9 min.", "r²SCAN+rVV10 single point with band energies, 3 runs (68 atoms, 12 k-points): from 16 s (bands at 30 k-points) to 20 s (bands at 52 k-points) on 16 vCPUs (AMD EPYC), summing to 55 s.", "Together these used 57 vCPU-minutes."]}}